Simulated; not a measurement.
{"formula": "RhPdAuBi", "space_group": "F-43m", "property": "Mössbauer parameters", "of": {"nucleus": "197Au"}, "method": {"name": "r²SCAN", "program": "dft", "known_error": "In our tests on ten salts, and no alloy, its splittings missed the measured ones by 0.4 mm/s on average, and by as much where they were small."}, "notes": ["The parameters are for atoms at rest. They are calculated with harder PAW data than usual. Velocities are for the γ ray of 77.3 keV.", "The values leave out spin–orbit coupling."], "structure": {"cell": {"a": 6.57}, "sites": [["Rh", "4a", 0, 0, 0], ["Pd", "4b", 0.5, 0.5, 0.5], ["Au", "4c", 0.25, 0.25, 0.25], ["Bi", "4d", 0.75, 0.75, 0.75]], "relaxed_in": "r²SCAN", "starting_structure": "a calculated one from the Alexandria database"}, "values": {"sites": {"Au": {"isomer_shift_mm_per_s": null, "quadrupole_splitting_mm_per_s": 0}}}, "ground_state": {"method": "r²SCAN", "program": "dft", "energy_above_hull_meV_per_atom": 118, "magnetic_order": "none"}, "notes_on_the_results": {"notes": ["At Au the isomer shift comes out as +0.91 mm/s.", "By Löwdin's projections, Au's d orbitals hold 9.73 electrons. These counts move charge from anions to cations, so they compare only between sites with like neighbours, and to about 0.03 electron.", "The isomer shift is against a source in Pt, from the density at the nucleus by a straight line that is fitted to the measured shifts of 12 sites. It misses those by nearly a fifth of their range, so the shift isn't given as a value."]}, "run_times": {"this_property": ["r²SCAN single point with electric field gradients, 2 runs (4 atoms, 800 eV cutoff): 33 s (18×18×18 k-mesh) and 66 s (24×24×24 k-mesh) on 4 vCPUs (AMD EPYC).", "r²SCAN single point (4 atoms, 14×14×14 k-mesh): 17 s on 4 vCPUs (Intel Xeon).", "Together these used 7.7 vCPU-minutes."]}}